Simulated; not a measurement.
{"material": "monolayer Bi₂Se₃ on RhTe₂", "family": "contacts to monolayer semiconductors", "design": {"channel": "Bi2Se3", "contact": "RhTe2", "face": null}, "system": "monolayer Bi₂Se₃ on RhTe₂", "channel": "Bi₂Se₃", "contact": "RhTe₂", "contact_structure": "1T", "contact_face": "(0001)", "method": "One unstrained sheet on a slab of the contact, relaxed in r²SCAN+rVV10 by our DFT code, with 0.1 eV of Gaussian smearing, from a structure that the learned potential PET-MAD had chosen and relaxed. The Fermi level and the electrostatic potential are from r²SCAN+rVV10 single points in our DFT code. The work of separation is from r²SCAN+rVV10 single points on the whole and its two parts, in our DFT code. The free sheet's HSE06 band edges, from our DFT code, with spin–orbit shifts from HSE06 runs with and without the coupling in our DFT code, are placed by the electrostatic potential at the sheet's innermost atoms. The values are the cells' weighted mean. The contact's top face has distorted and its underside hasn't, so the change in the vacuum level is counted from that top face, with the sheet removed and the contact's atoms left in place. That face's work function is from a single point on each bare slab, in r²SCAN+rVV10 in our DFT code, and wasn't checked against experiment. The check against measurements used spin–orbit shifts from r²SCAN+rVV10 in VASP, and wasn't repeated with the shifts that are used here.", "check_against_measurements": {"summary": "Against published spectra of 18 monolayers on clean conductors (such as those of Bruix et al.), hole barriers were 0.20 eV off (root mean square, and 0.64 at worst), and the change from one channel to another 0.13 eV off, while three monolayer transistors' electron barriers (Xing et al. and Liu et al.) were 0.16 to 0.63 eV under the calculated ones. The change from one contact to another is much less sure: in those spectra it was 0.23 eV off, no better than predicting no change (0.20), and in devices, mostly of thicker flakes that were calculated as one sheet, it was 0.34 eV off against 0.42, a gain that rests on one laboratory's series, with only 5 of 14 large calculated changes measured at half their size or more. One more measured contact gave no result, as its relaxation didn't settle. A later comparison, with one spectrum each of MoSSe, WSSe, PtTe₂, phosphorene, arsenene and PbI₂ (such as that of Sakano et al.), was worse: their hole barriers were 0.38 eV off (0.73 for phosphorene), and a change of channel 0.41 eV, against 0.73 for predicting none. Beyond those, only the dichalcogenides of Mo and W, PtSe₂, InSe and GaSe were compared. The other properties, the metallic compounds and most of the other contacts weren't.", "properties": {"electron barrier": {"bar": "missed, with an error of 0.23 eV in a change of contact in spectra, against 0.20 for predicting no change, though it met the bar in devices and, over all the spectra, for a change of channel", "least_change_taken_as_resolved": "0.45 eV"}, "hole barrier": {"bar": "missed, with an error of 0.23 eV in a change of contact in spectra, against 0.20 for predicting no change, though it met the bar in devices and, over all the spectra, for a change of channel", "least_change_taken_as_resolved": "0.45 eV"}}, "failed": {"a barrier's change between two contacts, against spectra": "an error in a change of 0.23 eV, against a bar of 0.40 and 0.20 for predicting no change, though it beat that against devices"}}, "limits": "This is an ideal, clean and static contact to an undoped sheet, unlike a metal that is evaporated straight onto one. The free sheet's edges are moved rigidly, which leaves out the contact's screening of the gap and the mixing of their states. Barriers read from transistors can be far lower. Only pure Fe, Co and Ni have spin, and no charge density wave is looked for, though a contact's free top layer can relax into one. The sheet can shift one thin slab's work function by up to about 0.3 eV.", "caution": "Some of these results are doubtful; see the notes after them.", "definitions": "The electron barrier is the sheet's conduction edge less the Fermi level, and the hole barrier the Fermi level less its valence edge. The spacing is between the two facing planes of atoms. The work of separation parts the two without letting either relax.", "free_sheet": {"structure": "quintuple layer", "lattice_A": [4.129, 4.129], "ionisation_energy_eV": 6.283, "electron_affinity_eV": 5.511}, "values": {"electron_barrier_eV": -0.535, "hole_barrier_eV": 1.306, "work_function_of_slab_underside_eV": 5.194, "work_function_of_bare_top_face_eV": 5.099, "vacuum_level_change_on_adding_sheet_eV": -0.111, "rigid_work_of_separation_J_per_m2": 0.319, "spacing_between_outer_planes_A": 3.145}, "cells": [{"contact_thickness": "2 layers", "contact_strains": [0.012, 0.012], "area_A2": 177.22, "weight": 1, "values": {"electron_barrier_eV": -0.535, "hole_barrier_eV": 1.306, "work_function_of_slab_underside_eV": 5.194, "work_function_of_bare_top_face_eV": 5.099, "vacuum_level_change_on_adding_sheet_eV": -0.111, "rigid_work_of_separation_J_per_m2": 0.319, "spacing_between_outer_planes_A": 3.145}, "largest_force_eV_per_A": 0.032, "structure_from_learned_potential": {"cell_A": [[0.0, 14.305, 0.0], [-12.388, -7.152, 0.0], [0.0, 0.0, 32.215]], "symbols": ["Bi", "Bi", "Se", "Se", "Se", "Bi", "Bi", "Se", "Se", "Se", "Bi", "Bi", "Se", "Se", "Se", "Bi", "Bi", "Se", "Se", "Se", "Bi", "Bi", "Se", "Se", "Se", "Bi", "Bi", "Se", "Se", "Se", "Bi", "Bi", "Se", "Se", "Se", "Bi", "Bi", "Se", "Se", "Se", "Bi", "Bi", "Se", "Se", "Se", "Bi", "Bi", "Se", "Se", "Se", "Bi", "Bi", "Se", "Se", "Se", "Bi", "Bi", "Se", "Se", "Se", "Te", "Te", "Te", "Te", "Te", "Te", "Te", "Te", "Te", "Te", "Te", "Te", "Te", "Rh", "Rh", "Rh", "Rh", "Rh", "Rh", "Rh", "Rh", "Rh", "Rh", "Rh", "Rh", "Rh", "Te", "Te", "Te", "Te", "Te", "Te", "Te", "Te", "Te", "Te", "Te", "Te", "Te", "Te", "Te", "Te", "Te", "Te", "Te", "Te", "Te", "Te", "Te", "Te", "Te", "Te", "Rh", "Rh", "Rh", "Rh", "Rh", "Rh", "Rh", "Rh", "Rh", "Rh", "Rh", "Rh", "Rh", "Te", "Te", "Te", "Te", "Te", "Te", "Te", "Te", "Te", "Te", "Te", "Te", "Te"], "positions_A": [[-17.052, 4.901, 23.651], [-14.96, 6.094, 19.751], [-17.031, 7.28, 21.7], [-17.049, 4.906, 18.179], [-14.966, 6.097, 25.203], [-12.917, 4.901, 23.648], [-10.853, 6.087, 19.749], [-12.9, 7.292, 21.67], [-12.91, 4.909, 18.165], [-10.851, 6.085, 25.202], [-14.976, 8.478, 23.653], [-12.89, 9.689, 19.765], [-14.958, 10.872, 21.696], [-14.92, 8.51, 18.188], [-12.907, 9.675, 25.207], [-17.044, 12.052, 23.66], [-14.967, 13.281, 19.8], [-17.052, 14.446, 21.699], [-17.022, 12.057, 18.233], [-14.982, 13.261, 25.208], [-10.85, 8.481, 23.65], [-8.802, 9.673, 19.754], [-10.838, 10.877, 21.725], [-10.836, 8.485, 18.175], [-8.791, 9.659, 25.213], [-12.908, 12.059, 23.655], [-10.833, 13.273, 19.753], [-12.904, 14.456, 21.704], [-12.894, 12.118, 18.196], [-10.853, 13.26, 25.215], [-14.985, 15.635, 23.656], [-12.911, 16.847, 19.755], [-14.983, 18.026, 21.677], [-15.019, 15.668, 18.201], [-12.92, 16.836, 25.204], [-6.731, 8.48, 23.655], [-4.675, 9.682, 19.773], [-6.732, 10.866, 21.728], [-6.76, 8.462, 18.2], [-4.661, 9.671, 25.208], [-8.788, 12.054, 23.65], [-6.708, 13.232, 19.75], [-8.773, 14.43, 21.732], [-8.781, 12.062, 18.169], [-6.707, 13.247, 25.215], [-10.848, 15.627, 23.651], [-8.769, 16.806, 19.767], [-10.844, 18.009, 21.678], [-10.836, 15.64, 18.18], [-8.778, 16.821, 25.208], [-6.721, 15.62, 23.654], [-4.62, 16.804, 19.791], [-6.709, 18.0, 21.7], [-6.67, 15.603, 18.193], [-4.636, 16.823, 25.208], [-8.788, 19.199, 23.654], [-6.738, 20.386, 19.796], [-8.791, 21.588, 21.695], [-8.768, 19.154, 18.192], [-6.723, 20.387, 25.207], [-0.01, -0.007, 15.14], [-0.955, 3.785, 15.088], [-3.853, 1.064, 15.091], [-6.648, -1.641, 15.158], [-9.496, -4.392, 15.148], [-1.815, 7.667, 15.072], [-4.753, 4.958, 14.998], [-7.65, 2.249, 15.103], [-10.457, -0.569, 15.156], [-2.799, 11.53, 15.135], [-5.626, 8.831, 15.079], [-8.562, 6.135, 15.085], [-11.395, 3.328, 15.139], [-1.623, 1.59, 13.755], [-2.491, 5.472, 13.75], [-5.423, 2.73, 13.757], [-8.241, 0.005, 13.81], [-11.102, -2.765, 13.8], [-3.391, 9.337, 13.752], [-6.334, 6.656, 13.749], [-9.203, 3.926, 13.759], [-11.976, 1.116, 13.772], [-4.428, -1.167, 13.775], [-7.273, -3.838, 13.801], [-10.197, 7.751, 13.767], [-0.597, 12.099, 13.752], [-2.22, -0.607, 12.395], [-3.182, 3.268, 12.408], [-6.014, 0.501, 12.436], [-8.875, -2.197, 12.461], [-11.795, -4.936, 12.416], [-4.074, 7.148, 12.406], [-6.971, 4.438, 12.408], [-9.77, 1.692, 12.425], [-0.256, 6.065, 12.43], [-5.039, 10.948, 12.419], [-7.957, 8.292, 12.428], [-10.792, 5.554, 12.392], [-1.176, 9.899, 12.394], [0.0, 0.0, 9.699], [-0.953, 3.851, 9.699], [-3.812, 1.1, 9.699], [-6.671, -1.651, 9.699], [-9.53, -4.402, 9.699], [-1.906, 7.703, 9.699], [-4.765, 4.952, 9.699], [-7.624, 2.201, 9.699], [-10.482, -0.55, 9.699], [-2.859, 11.554, 9.699], [-5.718, 8.803, 9.699], [-8.577, 6.052, 9.699], [-11.436, 3.301, 9.699], [-1.588, 1.651, 8.371], [-2.541, 5.502, 8.371], [-5.4, 2.751, 8.371], [-8.259, 0.0, 8.371], [-11.118, -2.751, 8.371], [-3.494, 9.353, 8.371], [-6.353, 6.602, 8.371], [-9.212, 3.851, 8.371], [-12.071, 1.1, 8.371], [-4.447, -1.1, 8.371], [-7.306, -3.851, 8.371], [-10.165, 7.703, 8.371], [-0.635, 12.104, 8.371], [-2.224, -0.55, 7.0], [-3.176, 3.301, 7.0], [-6.035, 0.55, 7.0], [-8.894, -2.201, 7.0], [-11.753, -4.952, 7.0], [-4.13, 7.152, 7.0], [-6.988, 4.402, 7.0], [-9.847, 1.651, 7.0], [-0.318, 6.052, 7.0], [-5.082, 11.004, 7.0], [-7.941, 8.253, 7.0], [-10.8, 5.502, 7.0], [-1.271, 9.903, 7.0]]}, "structure_after_dft": {"cell_A": [[0.0, 14.305, 0.0], [-12.388, -7.152, 0.0], [0.0, 0.0, 32.215]], "symbols": ["Bi", "Bi", "Se", "Se", "Se", "Bi", "Bi", "Se", "Se", "Se", "Bi", "Bi", "Se", "Se", "Se", "Bi", "Bi", "Se", "Se", "Se", "Bi", "Bi", "Se", "Se", "Se", "Bi", "Bi", "Se", "Se", "Se", "Bi", "Bi", "Se", "Se", "Se", "Bi", "Bi", "Se", "Se", "Se", "Bi", "Bi", "Se", "Se", "Se", "Bi", "Bi", "Se", "Se", "Se", "Bi", "Bi", "Se", "Se", "Se", "Bi", "Bi", "Se", "Se", "Se", "Te", "Te", "Te", "Te", "Te", "Te", "Te", "Te", "Te", "Te", "Te", "Te", "Te", "Rh", "Rh", "Rh", "Rh", "Rh", "Rh", "Rh", "Rh", "Rh", "Rh", "Rh", "Rh", "Rh", "Te", "Te", "Te", "Te", "Te", "Te", "Te", "Te", "Te", "Te", "Te", "Te", "Te", "Te", "Te", "Te", "Te", "Te", "Te", "Te", "Te", "Te", "Te", "Te", "Te", "Te", "Rh", "Rh", "Rh", "Rh", "Rh", "Rh", "Rh", "Rh", "Rh", "Rh", "Rh", "Rh", "Rh", "Te", "Te", "Te", "Te", "Te", "Te", "Te", "Te", "Te", "Te", "Te", "Te", "Te"], "positions_A": [[-17.052, 4.904, 23.658], [-14.966, 6.094, 19.752], [-17.034, 7.284, 21.709], [-17.055, 4.906, 18.186], [-14.96, 6.104, 25.2], [-12.91, 4.904, 23.649], [-10.856, 6.087, 19.754], [-12.9, 7.292, 21.675], [-12.916, 4.904, 18.175], [-10.847, 6.082, 25.199], [-14.971, 8.482, 23.651], [-12.895, 9.68, 19.771], [-14.958, 10.875, 21.695], [-14.935, 8.507, 18.198], [-12.908, 9.676, 25.209], [-17.038, 12.056, 23.654], [-14.969, 13.268, 19.792], [-17.054, 14.448, 21.695], [-17.035, 12.056, 18.224], [-14.987, 13.262, 25.204], [-10.842, 8.491, 23.657], [-8.8, 9.674, 19.762], [-10.835, 10.878, 21.745], [-10.839, 8.481, 18.186], [-8.786, 9.653, 25.227], [-12.898, 12.065, 23.658], [-10.836, 13.264, 19.761], [-12.907, 14.452, 21.71], [-12.898, 12.103, 18.205], [-10.858, 13.262, 25.23], [-14.978, 15.636, 23.653], [-12.912, 16.84, 19.758], [-14.986, 18.027, 21.68], [-15.018, 15.658, 18.207], [-12.925, 16.837, 25.202], [-6.727, 8.487, 23.659], [-4.67, 9.683, 19.778], [-6.733, 10.869, 21.748], [-6.758, 8.463, 18.209], [-4.656, 9.67, 25.21], [-8.781, 12.059, 23.669], [-6.713, 13.235, 19.759], [-8.775, 14.428, 21.755], [-8.785, 12.058, 18.179], [-6.699, 13.253, 25.231], [-10.837, 15.625, 23.659], [-8.778, 16.806, 19.772], [-10.846, 18.005, 21.683], [-10.844, 15.631, 18.188], [-8.776, 16.825, 25.214], [-6.716, 15.62, 23.66], [-4.634, 16.809, 19.786], [-6.712, 17.998, 21.7], [-6.683, 15.605, 18.2], [-4.63, 16.832, 25.205], [-8.779, 19.202, 23.653], [-6.737, 20.392, 19.794], [-8.79, 21.588, 21.702], [-8.776, 19.158, 18.203], [-6.718, 20.384, 25.204], [-0.016, -0.009, 15.099], [-0.958, 3.774, 15.023], [-3.865, 1.055, 15.03], [-6.667, -1.644, 15.106], [-9.502, -4.388, 15.101], [-1.824, 7.659, 15.009], [-4.76, 4.947, 14.922], [-7.666, 2.241, 15.039], [-10.461, -0.582, 15.104], [-2.812, 11.529, 15.092], [-5.64, 8.83, 15.016], [-8.575, 6.133, 15.027], [-11.407, 3.32, 15.098], [-1.627, 1.577, 13.728], [-2.492, 5.467, 13.716], [-5.435, 2.716, 13.723], [-8.253, -0.001, 13.775], [-11.106, -2.768, 13.767], [-3.399, 9.343, 13.728], [-6.35, 6.654, 13.721], [-9.226, 3.924, 13.734], [-11.976, 1.114, 13.753], [-4.444, -1.178, 13.753], [-7.289, -3.836, 13.769], [-10.213, 7.759, 13.748], [-0.608, 12.1, 13.74], [-2.236, -0.617, 12.363], [-3.186, 3.258, 12.367], [-6.023, 0.489, 12.388], [-8.886, -2.199, 12.408], [-11.807, -4.938, 12.371], [-4.086, 7.151, 12.37], [-6.992, 4.429, 12.371], [-9.782, 1.693, 12.38], [-0.26, 6.07, 12.386], [-5.054, 10.943, 12.377], [-7.976, 8.288, 12.386], [-10.809, 5.558, 12.362], [-1.184, 9.898, 12.368], [0.0, 0.0, 9.73], [-0.953, 3.851, 9.73], [-3.812, 1.1, 9.73], [-6.671, -1.651, 9.73], [-9.53, -4.402, 9.73], [-1.906, 7.703, 9.73], [-4.765, 4.952, 9.73], [-7.624, 2.201, 9.73], [-10.482, -0.55, 9.73], [-2.859, 11.554, 9.73], [-5.718, 8.803, 9.73], [-8.577, 6.052, 9.73], [-11.436, 3.301, 9.73], [-1.588, 1.651, 8.399], [-2.541, 5.502, 8.399], [-5.4, 2.751, 8.399], [-8.259, 0.0, 8.399], [-11.118, -2.751, 8.399], [-3.494, 9.353, 8.399], [-6.353, 6.602, 8.399], [-9.212, 3.851, 8.399], [-12.071, 1.1, 8.399], [-4.447, -1.1, 8.399], [-7.306, -3.851, 8.399], [-10.165, 7.703, 8.399], [-0.635, 12.104, 8.399], [-2.224, -0.55, 7.03], [-3.176, 3.301, 7.03], [-6.035, 0.55, 7.03], [-8.894, -2.201, 7.03], [-11.753, -4.952, 7.03], [-4.13, 7.152, 7.03], [-6.988, 4.402, 7.03], [-9.847, 1.651, 7.03], [-0.318, 6.052, 7.03], [-5.082, 11.004, 7.03], [-7.941, 8.253, 7.03], [-10.8, 5.502, 7.03], [-1.271, 9.903, 7.03]]}}], "notes_on_the_results": {"notes": ["the contact's top layer has distorted, by up to 0.13 Å, as in a charge density wave that fits this cell or by the sheet's pull, while the slab's bottom was held flat, so the barriers include any change that this makes in the contact", "in the slab's own method the sheet's conduction edge lies at −0.03 eV from the Fermi level, so with 0.1 eV of smearing electrons enter that band and hold the Fermi level there; the electron barrier uses HSE06's edge with its spin–orbit shift, which lies at −0.51 eV from that one", "a negative electron barrier means that there is none, and its size is overstated, by up to 0.51 eV, since in the slab's own method, which has no spin–orbit coupling, that band begins to fill so much later"]}, "run_times": ["starting structure from the learned potential PET-MAD (138 atoms): 56 s on 16 vCPUs (AMD EPYC).", "r²SCAN+rVV10 relaxation in our DFT code (138 atoms): 629 s on 60 vCPUs (AMD EPYC).", "r²SCAN+rVV10 single point in our DFT code (138 atoms): 557 s on 60 vCPUs (AMD EPYC).", "r²SCAN+rVV10 single points on the whole and its two parts in our DFT code (138 atoms): 524 s on 60 vCPUs (AMD EPYC).", "single point in r²SCAN+rVV10, in our DFT code (78 atoms): 109 s on 16 vCPUs (Intel Xeon).", "HSE06 run on the free sheet of Bi₂Se₃ for its spin–orbit shifts, without the coupling, started from r²SCAN, in our DFT code (5 atoms): 58 s on 16 vCPUs (Intel Xeon).", "HSE06 run on the free sheet of Bi₂Se₃ for its spin–orbit shifts, with the coupling, started from r²SCAN, in our DFT code (5 atoms): 725 s on 16 vCPUs (Intel Xeon)."]}